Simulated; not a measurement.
{"formula": "NiSe", "space_group": "P6_3/mmc", "property": "orbital make-up of the electronic states", "method": {"name": "r²SCAN, with Löwdin's projections of the states", "program": "our DFT code", "known_error": "In our tests on 61 crystals, our DFT code and VASP agreed within 0.05 eV on a centre and 1 point on a share nine times in ten, but another choice of orbitals often changes a share by 10 to 60% of itself, and typically moves a centre by 0.1 eV, or by 0.3 for an early metal's d and 0.7 for a metal's p."}, "notes": ["Our DFT code projects the states on free atoms' orbitals, made orthogonal by Löwdin's method, and our own script averages over energy, so counts and shares are approximate.", "A shell's centre is the mean energy of the middle 80% of its filled states, over all its element's atoms, and its marks are the means around their 10% and 90% points. Its count includes its share of the bonds, so a formally empty shell has one too.", "Energies are from the valence-band top, and states are counted down to −12 eV, or −17 for Se 4p. A shell may have gaps between its marks, so its centre is a mean and needn't be a level. Weight in a distant band can pull a mark far out, and the centre too.", "The shares of the highest filled and the lowest empty state are means over any states that are degenerate with them. Those within 0.3 eV can differ, since a flatter band nearby can outweigh that state.", "The rest of the states lies in shells that aren't named, such as most elements' outer s, or in no orbital, as between the atoms. Most metals' empty p shells aren't projected on, so their neighbours' counts and shares take in part of that weight.", "These states are calculated without spin–orbit coupling, which would split Se 4p.", "The remaining notes are on the crystal's structure and ground state.", "r²SCAN's large moments can open a gap in a chalcogenide or pnictide of Fe, Co or Ni that is really a metal, as FeSe is, though a real gap may also be over twice as wide.", "r²SCAN can choose the wrong magnetic order, or give one to a crystal that really has none."], "values": {"filled_shells": {"Ni 3d": {"electrons_per_atom": 8.6, "centre_eV": -2.69, "lower_mark_eV": -4.7, "upper_mark_eV": -1.4}, "Se 4p": {"electrons_per_atom": 4.7, "centre_eV": -4.07, "lower_mark_eV": -6.5, "upper_mark_eV": -1.0}}, "shares_within_0.3_eV_of_the_valence_band_top_percent": {"Se 4p": 76, "Ni 3d": 21, "the rest": 3}, "shares_within_0.3_eV_of_the_conduction_band_bottom_percent": {"Ni 3d": 74, "Se 4p": 17, "the rest": 10}, "shares_of_the_highest_filled_state_percent": {"Se 4p": 87, "Ni 3d": 11, "the rest": 2}, "shares_of_the_lowest_empty_state_percent": {"Ni 3d": 81, "Se 4p": 6, "the rest": 14}}, "structure": {"cell": {"a": 3.681, "c": 5.503}, "sites": [["Ni", "2a", 0, 0, 0], ["Se", "2c", "1/3", "2/3", 0.25]], "relaxed_in": "r²SCAN", "starting_structure": "a measured one from the Crystallography Open Database"}, "ground_state": {"method": "r²SCAN", "program": "our DFT code", "energy_above_hull_meV_per_atom": 0, "magnetic_order": "antiferromagnetic"}, "run_times": {"this_property": ["Our DFT code, r²SCAN single point with density of states (4 atoms, 486 k-points, 2,890-point k-mesh for the density of states, spin-polarised): 47 s on 4 vCPUs (Intel Xeon)."]}}